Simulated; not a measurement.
{"molecule": "IBr", "what": "The cross section and rate for the ionisation of iodine monobromide by electrons, with its polarisability, in the gas", "formula": "BrI", "about": "Each species is calculated as one molecule in vacuum, in its lowest form found. Molecules are chosen to fill series, and some have never been made.", "series": ["The ions of diatomic halogens, in the gas", "The ions of MBr, in the gas", "The ions of IX, in the gas"], "method": {"structure": "The lowest form found of the neutral, a singlet, from starts that the learned potential OrbMol-v2 proposed. It was relaxed in ωB97X-D3(BJ), in PySCF.", "cross_section": "The binary-encounter-Bethe (BEB) model of Kim and Rudd (Phys. Rev. A 50, 3954), a formula with no fitted constant, on the binding and kinetic energies of Hartree–Fock orbitals from PySCF 2.15.1. Those are in def2-TZVP. The level with the largest share (92%) of the orbital that ωB97X-D3(BJ)'s ion lacks is moved to ωB97M-V's vertical ionisation energy, as is any that lies above that, and the others keep Hartree–Fock's energies, which are often too deep. The rates depend strongly on those levels, so they're rougher than the peak. It's the total over all the ions that a collision gives, but leaves out excitation followed by autoionisation. Orbitals of like energies are listed together. Atoms beyond Ne have that basis uncontracted, and SBKJC core potentials, after Huo and Kim (Chem. Phys. Lett. 319, 576). Ionisation from those cores is left out.", "on_G₀W₀'s_levels": "The same sum, on ωB97X-D3(BJ)'s orbitals in that basis, with their binding energies from PySCF's G₀W₀ (density-fitted, by analytic continuation), and with no level moved. Each estimates a band of the photoelectron spectrum, without spin–orbit coupling, though beyond about 20 eV a real band often breaks up into satellites. Levels that DFT puts deeper than 40 eV only keep DFT's energies, and are marked so. A level's make-up is Löwdin's, in the free atoms' orbitals.", "dipole_and_polarisability": "ωB97M-V without its VV10 term, in PySCF, with all electrons in x2c-TZVPPall and diffuse functions. The polarisability is the electronic part alone, from the dipole in small static fields."}, "checks_against_measurements": ["On 13 measured peak cross sections of main-group molecules (etchants, CO2 and halides of Si, Ga, Ge and Sn), BEB on Hartree–Fock's levels is off by a mean of 1.54 Å² (20.6%), and it misses the limits that were set beforehand (20% in values, 50% in their differences, and 85% of those with the right sign). Its mean signed error is -9.8%, and its largest is 3.71 Å². Its differences between related molecules are 38% off, and 10 of the 11 that are clearly not zero have the right sign. On those 13, BEB on G₀W₀'s levels is off by 22.7%, and misses the limits too. On 7 more (alcohols, oxides of nitrogen and C2H2), which are too few to judge, the two are off by 12.5% and 20.6%, or 16.1% and 19.5% with a rough value for SiMe4.", "The rates, and the cross sections away from the peak, aren't checked.", "On 240 measured photoelectron bands up to 20 eV, of 50 small closed-shell molecules with no metal (matched in order), G₀W₀ is off by a mean of 0.24 eV (1.6%) and at most 1.0 eV, which passes the limit of 3% that was set beforehand. On 58 measured first bands of closed shells, many with heavy atoms, G₀W₀ is off by a mean of 0.15 eV (1.3%) and at most 0.5 eV, which passes the limit of 3% that was set beforehand. Radicals' aren't checked.", "On 16 measured polarisabilities (of hydrides, halides, three metallocenes and OsO4), ωB97M-V is off by a mean of 0.31 Å³ (3.6%), which passes the limit of 6% that was set beforehand, as do its trends. It had no case like this one, so this counts as unchecked."], "vertical_ionisation_energy_eV": {"ωB97M-V": 9.72, "PBE0-D3(BJ)": 9.61, "r²SCAN-D4": 9.54, "B2GP-PLYP-D3(BJ)": 9.63, "CCSD(T)": 9.68}, "Hartree–Fock_orbitals_[binding_eV,kinetic_eV,electrons]": [[10.2, 16.2, 4, "moved to the ionisation energy"], [12.9, 15.4, 4], [13.7, 16.3, 2], [24.0, 12.3, 2], [29.1, 11.9, 2]], "BEB_cross_section_Å²": {"10 eV": 0.112, "12 eV": 0.936, "15 eV": 2.53, "20 eV": 5.02, "30 eV": 7.7, "50 eV": 9.3, "70 eV": 9.21, "100 eV": 8.46, "200 eV": 6.18, "500 eV": 3.4, "1000 eV": 2.0}, "its_peak": {"eV": 57, "Å²": 9.35}, "BEB_rate_coefficient_for_Maxwellian_electrons_m³_per_s": {"kT = 2 eV": {"value": 4.5e-16, "with_the_methods'_highest_and_lowest_ionisation_energies": [4.5e-16, 5e-16]}, "kT = 3 eV": {"value": 3.2e-15, "with_the_methods'_highest_and_lowest_ionisation_energies": [3.2e-15, 3.5e-15]}, "kT = 5 eV": {"value": 1.8e-14, "with_the_methods'_highest_and_lowest_ionisation_energies": [1.8e-14, 1.9e-14]}, "kT = 10 eV": {"value": 8.1e-14, "with_the_methods'_highest_and_lowest_ionisation_energies": [8.1e-14, 8.4e-14]}}, "on_G₀W₀'s_levels": {"G₀W₀_levels_[binding_eV,kinetic_eV,electrons,make-up]": [[9.9, 16.6, 4, "65% I 5p, 35% Br 4p"], [12.2, 15.2, 4, "65% Br 4p, 35% I 5p"], [13.5, 16.5, 2, "51% Br 4p, 39% I 5p"], [21.4, 12.7, 2, "74% I 5s"], [25.3, 11.9, 2, "75% Br 4s"]], "BEB_cross_section_Å²": {"10 eV": 0.021, "12 eV": 0.786, "15 eV": 2.58, "20 eV": 5.12, "30 eV": 8.01, "50 eV": 9.67, "70 eV": 9.58, "100 eV": 8.79, "200 eV": 6.4, "500 eV": 3.51, "1000 eV": 2.07}, "its_peak": {"eV": 56, "Å²": 9.73}, "BEB_rate_coefficient_for_Maxwellian_electrons_m³_per_s": {"kT = 2 eV": 4.2e-16, "kT = 3 eV": 3.2e-15, "kT = 5 eV": 1.9e-14, "kT = 10 eV": 8.4e-14}, "agreement": "Its first level, at 9.94 eV, is 1% below ωB97M-V's vertical ionisation energy without its spin–orbit shift. Its peak is 4% above that on Hartree–Fock's levels, and its rate at kT = 3 eV is 2% below theirs."}, "in_ωB97M-V": {"dipole_moment_D": 0.63, "mean_polarisability_Å³": 8.47}, "atoms_in_ωB97X-D3(BJ)_Å": "I 0.000 0.000 0.000; Br -0.225 0.564 2.370", "run_times": ["ωB97X-D3(BJ) relaxations of a neutral species, with its vibrations, and its single points in four functionals and with spin–orbit coupling, and its ions at that structure, its Hartree–Fock orbitals and its dipole in small fields, in PySCF (2 atoms): 149 s on 4 vCPUs (AMD EPYC).", "ωB97X-D3(BJ) single points of a neutral and its cation, with the neutral's Hartree–Fock orbitals and G0W0 levels, in PySCF (2 atoms): 14 s on 4 vCPUs (AMD EPYC)."]}